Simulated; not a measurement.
{"pair": "N–Cs", "atomic_numbers": [7, 55], "series": ["Short-range repulsion between N and another atom", "Short-range repulsion between Cs and another atom"], "about": "The energy of two neutral atoms as they're pushed together, over that of the separate atoms in the same method. It sets how an ion scatters and slows in plasma etching, sputtering and implantation. Each value is that of the lowest electronic state found with the nuclei at rest. A real collision can be too fast to stay in that state, and can eject electrons, and in a solid the neighbours change the last few eV.", "method": "All-electron calculations in PySCF, spin-unrestricted, with scalar relativity (spin-free X2C), Gaussian nuclei, density fitting and no spin–orbit coupling. The basis is Dyall's uncontracted all-electron triple-zeta one, to which we added even-tempered diffuse functions, and d and f functions in its gaps. It has no counterpoise correction. Of the functionals, r²SCAN is the main one, and only ωB97M-V has a term for dispersion.", "search": "At each distance r²SCAN searched the spins and the numbers of filled σ, π, δ and φ orbitals, in the like double-zeta basis, with real orbitals and the symmetry C2v. It moved one electron at a time, tried the neighbouring distances' configurations and orbitals, and tried opposite spins on the two atoms. The other methods ranked up to twelve of its configurations within 2 eV of its lowest, in that basis. Its own lowest few and each of theirs were then run in the triple-zeta basis, where each method gives its lowest. They all start from r²SCAN's orbitals, so they can miss a state that it puts higher or lacks, as where Hartree–Fock would part the two spins further, or slide into another of the same symmetry. No solution's stability was tested, so one may be a saddle point, and too high. For each free atom, up to eight within 2 eV were run in every method. A d-block atom was also run from every high-spin filling of its s and d orbitals, and of their hybrids. Under about 100 eV, Hartree–Fock then made a like search of its own for the pair, and gives the lower of its two results. MP2 and CCSD(T) weren't run on that search's states.", "correlated_methods": "CCSD(T) is unrestricted MP2 in the triple-zeta basis, plus the difference between CCSD(T) and MP2 in the double-zeta one, without its highest empty orbitals. For the pair it's the lowest over the configurations that are lowest in r²SCAN, ωB97M-V or MP2. A run with an amplitude over 0.6 has broken down, and isn't counted, for the pair or for an atom. CCSD(T) also needs the same Hartree–Fock determinant in both bases. So under 100 eV it isn't given where a jump in the difference between their MP2 correlation energies suggests otherwise, as at about 0.2% of points. MP2 and CCSD(T) correlate the outer 34 of the 62 electrons, and are given only at distances where a gap still lies between those and the rest. In MP2 tests of four heavy pairs that freeze shallow shells, that raised the repulsion by up to 4% at 20 to 110 eV, and by up to 16% at a few eV.", "formulas": "ZBL, Kr–C and Molière aren't calculations of this pair. They're the general screened Coulomb formulas that simulators of sputtering and implantation use, with the last two on Firsov's screening length, as in SDTrimSP's manual (Mutzke et al., report IPP 2019-02).", "numerical_checks": "A sample of 89 pairs was searched again, about twice as widely. Atoms with open d shells are the hardest to search, and there is one such atom in 39 of those pairs, and two in 14. Of the sample's 1845 distances, the second search was over 0.05 eV lower at 5 (at worst by 0.08 eV, for Mg–La at 2.2 Å, or 4% of its energy of 2.11 eV), and the first at 4 (at worst by 0.12 eV, for Br–Zr at 2 Å, or 7.1% of its energy of -1.67 eV). At 24 test geometries of 12 pairs, a much finer grid, exact integrals on the same density, and dropping fewer nearly dependent functions each moved r²SCAN's repulsion by at most 0.004 eV, and at most 0.7%.", "lab_check": "This sort of pair hasn't been checked against measurements, which we have only for pairs of noble gases. Pairs of noble gases missed our check against 26 curves of 14 pairs, which were fitted to the scattering of fast beams between 1954 and 1974, and mostly come from one review (Leonas, Sov. Phys. Usp. 15, 266 (1973)). At the middles of those curves, from 0.4 to 78 eV, r²SCAN's closest approach is off by a mean 5.4% (the mark was 5%, the signed mean is +3.7% and the worst 13%), CCSD(T)'s by 5.4% and the ZBL formula's by 9.7%. In its changes between pairs, of a mean 0.61 Å, r²SCAN is off by 21% (the mark was a third), with the right sign in 219 of the 222 over 0.1 Å.", "free_atoms_in_r²SCAN": {"N": {"spin": 3, "highest_filled_level_eV": -8.89}, "Cs": {"spin": 1, "highest_filled_level_eV": -2.32}}, "energies_eV": [{"distance_Å": 0.2, "r²SCAN": 7102.3, "LDA": 7089.3, "PBE0": 7100.8, "ωB97M-V": 7103.5, "Hartree–Fock": 7116.5, "MP2": 7107.3, "CCSD(T)": 7108.1, "ZBL": 7161.1, "Kr–C": 6948.6, "Molière": 6741.4}, {"distance_Å": 0.25, "r²SCAN": 4383.0, "LDA": 4372.0, "PBE0": 4382.0, "ωB97M-V": 4384.1, "Hartree–Fock": 4395.2, "MP2": 4386.4, "CCSD(T)": 4387.2, "ZBL": 4447.3, "Kr–C": 4340.2, "Molière": 4297.3}, {"distance_Å": 0.3, "r²SCAN": 2891.6, "LDA": 2881.3, "PBE0": 2890.5, "ωB97M-V": 2892.2, "Hartree–Fock": 2902.2, "MP2": 2893.7, "CCSD(T)": 2894.6, "ZBL": 2921.1, "Kr–C": 2868.4, "Molière": 2924.9}, {"distance_Å": 0.35, "r²SCAN": 2015.1, "LDA": 2005.6, "PBE0": 2014.4, "ωB97M-V": 2016.2, "Hartree–Fock": 2026.2, "MP2": 2017.7, "CCSD(T)": 2018.6, "ZBL": 1999.8, "Kr–C": 1973.0, "Molière": 2084.1}, {"distance_Å": 0.4, "r²SCAN": 1453.1, "LDA": 1444.3, "PBE0": 1452.6, "ωB97M-V": 1454.4, "Hartree–Fock": 1464.5, "MP2": 1456.2, "CCSD(T)": 1457.0, "ZBL": 1414.3, "Kr–C": 1398.8, "Molière": 1534.5}, {"distance_Å": 0.45, "r²SCAN": 1063.5, "LDA": 1055.6, "PBE0": 1063.1, "ωB97M-V": 1064.7, "Hartree–Fock": 1074.6, "MP2": 1066.5, "CCSD(T)": 1067.4, "ZBL": 1026.7, "Kr–C": 1015.9, "Molière": 1157.1}, {"distance_Å": 0.5, "r²SCAN": 787.0, "LDA": 780.0, "PBE0": 786.7, "ωB97M-V": 788.0, "Hartree–Fock": 797.3, "MP2": 789.7, "CCSD(T)": 790.5, "ZBL": 761.5, "Kr–C": 752.6, "Molière": 888.3}, {"distance_Å": 0.6, "r²SCAN": 451.4, "LDA": 445.9, "PBE0": 451.2, "ωB97M-V": 452.2, "Hartree–Fock": 459.9, "MP2": 453.8, "CCSD(T)": 454.4, "ZBL": 440.9, "Kr–C": 433.6, "Molière": 543.5}, {"distance_Å": 0.7, "r²SCAN": 275.6, "LDA": 271.0, "PBE0": 275.5, "ωB97M-V": 276.4, "Hartree–Fock": 283.7, "MP2": 277.5, "CCSD(T)": 278.1, "ZBL": 268.8, "Kr–C": 262.7, "Molière": 344.2}, {"distance_Å": 0.8, "r²SCAN": 174.8, "LDA": 170.9, "PBE0": 174.8, "ωB97M-V": 175.5, "Hartree–Fock": 182.2, "MP2": 176.2, "CCSD(T)": 176.9, "ZBL": 170.4, "Kr–C": 165.5, "Molière": 223.1}, {"distance_Å": 0.9, "r²SCAN": 111.1, "LDA": 107.8, "PBE0": 111.0, "ωB97M-V": 111.6, "Hartree–Fock": 117.5, "MP2": 112.0, "CCSD(T)": 112.7, "ZBL": 111.2, "Kr–C": 107.4, "Molière": 147.0}, {"distance_Å": 1.0, "r²SCAN": 69.0, "LDA": 66.28, "PBE0": 68.89, "ωB97M-V": 69.31, "Hartree–Fock": 74.36, "MP2": 69.69, "CCSD(T)": 70.18, "ZBL": 74.36, "Kr–C": 71.29, "Molière": 98.14}, {"distance_Å": 1.1, "r²SCAN": 41.93, "LDA": 39.68, "PBE0": 41.81, "ωB97M-V": 42.11, "Hartree–Fock": 46.54, "MP2": 42.46, "CCSD(T)": 42.84, "ZBL": 50.73, "Kr–C": 48.19, "Molière": 66.19}, {"distance_Å": 1.2, "r²SCAN": 25.03, "LDA": 23.12, "PBE0": 24.91, "ωB97M-V": 25.14, "Hartree–Fock": 29.2, "MP2": 25.45, "CCSD(T)": 25.77, "ZBL": 35.22, "Kr–C": 33.03, "Molière": 45.02}, {"distance_Å": 1.3, "r²SCAN": 14.68, "LDA": 13.0, "PBE0": 14.58, "ωB97M-V": 14.77, "Hartree–Fock": 18.66, "MP2": 15.04, "CCSD(T)": 15.34, "ZBL": 24.83, "Kr–C": 22.9, "Molière": 30.83}, {"distance_Å": 1.4, "r²SCAN": 8.428, "LDA": 6.896, "PBE0": 8.359, "ωB97M-V": 8.527, "Hartree–Fock": 12.36, "MP2": 8.736, "CCSD(T)": 9.052, "ZBL": 17.76, "Kr–C": 16.01, "Molière": 21.24}, {"distance_Å": 1.5, "r²SCAN": 4.704, "LDA": 3.269, "PBE0": 4.663, "ωB97M-V": 4.809, "Hartree–Fock": 8.65, "MP2": 4.963, "CCSD(T)": 5.298, "ZBL": 12.87, "Kr–C": 11.28, "Molière": 14.71}, {"distance_Å": 1.6, "r²SCAN": 2.532, "LDA": 1.166, "PBE0": 2.51, "ωB97M-V": 2.619, "Hartree–Fock": 6.454, "MP2": 2.754, "CCSD(T)": 3.08, "ZBL": 9.442, "Kr–C": 7.99, "Molière": 10.23}, {"distance_Å": 1.8, "r²SCAN": 0.649, "LDA": -0.599, "PBE0": 0.63, "ωB97M-V": 0.611, "Hartree–Fock": 4.177, "MP2": 0.896, "CCSD(T)": 1.046, "ZBL": 5.25, "Kr–C": 4.068, "Molière": 5.007}, {"distance_Å": 2.0, "r²SCAN": -0.289, "LDA": -1.044, "PBE0": -0.269, "ωB97M-V": -0.197, "Hartree–Fock": 2.191, "MP2": 0.274, "CCSD(T)": 0.25, "ZBL": 3.033, "Kr–C": 2.101, "Molière": 2.481}, {"distance_Å": 2.2, "r²SCAN": -1.035, "LDA": -1.646, "PBE0": -1.019, "ωB97M-V": -1.028, "Hartree–Fock": 1.081, "MP2": -0.557, "CCSD(T)": -0.606, "ZBL": 1.809, "Kr–C": 1.098, "Molière": 1.242}], "closest_approach": {"about": "The turning point of a head-on collision with that energy in the centre-of-mass frame, by interpolating each method's energies.", "values": [{"energy_eV": 1, "distance_Å": {"r²SCAN": 1.749, "LDA": 1.612, "PBE0": 1.745, "ωB97M-V": 1.743, "MP2": 1.78, "CCSD(T)": 1.808, "ZBL": 2.443, "Kr–C": 2.229, "Molière": 2.263}, "formulas'_errors_in_%_of_r²SCAN's_distance": {"ZBL": 39.7, "Kr–C": 27.5, "Molière": 29.4}, "of_the_methods_but_Hartree–Fock": {"spread_in_%_of_r²SCAN's_distance": 11.2, "against_ZBL": "all stop the atoms closer together"}}, {"energy_eV": 3, "distance_Å": {"r²SCAN": 1.572, "LDA": 1.51, "PBE0": 1.571, "ωB97M-V": 1.578, "Hartree–Fock": 1.908, "MP2": 1.585, "CCSD(T)": 1.605, "ZBL": 2.004, "Kr–C": 1.892, "Molière": 1.946}, "formulas'_errors_in_%_of_r²SCAN's_distance": {"ZBL": 27.5, "Kr–C": 20.3, "Molière": 23.7}, "of_the_methods_but_Hartree–Fock": {"spread_in_%_of_r²SCAN's_distance": 6.0, "against_ZBL": "all stop the atoms closer together"}}, {"energy_eV": 10, "distance_Å": {"r²SCAN": 1.37, "LDA": 1.343, "PBE0": 1.368, "ωB97M-V": 1.371, "Hartree–Fock": 1.457, "MP2": 1.375, "CCSD(T)": 1.381, "ZBL": 1.581, "Kr–C": 1.535, "Molière": 1.606}, "formulas'_errors_in_%_of_r²SCAN's_distance": {"ZBL": 15.5, "Kr–C": 12.1, "Molière": 17.3}, "of_the_methods_but_Hartree–Fock": {"spread_in_%_of_r²SCAN's_distance": 2.8, "against_ZBL": "all stop the atoms closer together"}}, {"energy_eV": 30, "distance_Å": {"r²SCAN": 1.165, "LDA": 1.152, "PBE0": 1.164, "ωB97M-V": 1.166, "Hartree–Fock": 1.194, "MP2": 1.168, "CCSD(T)": 1.17, "ZBL": 1.245, "Kr–C": 1.226, "Molière": 1.307}, "formulas'_errors_in_%_of_r²SCAN's_distance": {"ZBL": 6.9, "Kr–C": 5.2, "Molière": 12.2}, "of_the_methods_but_Hartree–Fock": {"spread_in_%_of_r²SCAN's_distance": 1.5, "against_ZBL": "all stop the atoms closer together"}}, {"energy_eV": 100, "distance_Å": {"r²SCAN": 0.923, "LDA": 0.916, "PBE0": 0.922, "ωB97M-V": 0.923, "Hartree–Fock": 0.936, "MP2": 0.924, "CCSD(T)": 0.926, "ZBL": 0.926, "Kr–C": 0.917, "Molière": 0.995}, "formulas'_errors_in_%_of_r²SCAN's_distance": {"ZBL": 0.4, "Kr–C": -0.6, "Molière": 7.9}, "of_the_methods_but_Hartree–Fock": {"spread_in_%_of_r²SCAN's_distance": 1.1, "against_ZBL": "all stop the atoms closer together"}}, {"energy_eV": 300, "distance_Å": {"r²SCAN": 0.682, "LDA": 0.679, "PBE0": 0.682, "ωB97M-V": 0.683, "Hartree–Fock": 0.688, "MP2": 0.684, "CCSD(T)": 0.684, "ZBL": 0.677, "Kr–C": 0.673, "Molière": 0.731}, "formulas'_errors_in_%_of_r²SCAN's_distance": {"ZBL": -0.7, "Kr–C": -1.4, "Molière": 7.2}, "of_the_methods_but_Hartree–Fock": {"spread_in_%_of_r²SCAN's_distance": 0.8, "against_ZBL": "all stop the atoms farther apart"}}, {"energy_eV": 1000, "distance_Å": {"r²SCAN": 0.4601, "LDA": 0.4588, "PBE0": 0.46, "ωB97M-V": 0.4603, "Hartree–Fock": 0.4619, "MP2": 0.4606, "CCSD(T)": 0.4607, "ZBL": 0.4543, "Kr–C": 0.4525, "Molière": 0.4772}, "formulas'_errors_in_%_of_r²SCAN's_distance": {"ZBL": -1.3, "Kr–C": -1.6, "Molière": 3.7}, "of_the_methods_but_Hartree–Fock": {"spread_in_%_of_r²SCAN's_distance": 0.4, "against_ZBL": "all stop the atoms farther apart"}}, {"energy_eV": 3000, "distance_Å": {"r²SCAN": 0.2953, "LDA": 0.2948, "PBE0": 0.2952, "ωB97M-V": 0.2953, "Hartree–Fock": 0.2957, "MP2": 0.2954, "CCSD(T)": 0.2954, "ZBL": 0.2967, "Kr–C": 0.2943, "Molière": 0.2965}, "formulas'_errors_in_%_of_r²SCAN's_distance": {"ZBL": 0.5, "Kr–C": -0.3, "Molière": 0.4}, "of_the_methods_but_Hartree–Fock": {"spread_in_%_of_r²SCAN's_distance": 0.2, "against_ZBL": "all stop the atoms closer together"}}]}, "momentum_transfer_cross_section": {"about": "The classical scattering integral of 1 − cos θ over the impact area, at that energy in the centre-of-mass frame, by our own quadrature. A calculated curve counts only where it's positive, so the pair's attraction is left out. The nuclear stopping is the energy that the moving atom loses to one at rest, integrated over the impact area, and so is that area times half its loss in a head-on collision. It's for the elements' mean masses, and leaves out electronic stopping.", "values": [{"energy_eV": 100, "area_Å²": {"r²SCAN": 3.13, "LDA": 3.09, "PBE0": 3.12, "ωB97M-V": 3.13, "MP2": 3.14, "CCSD(T)": 3.14, "ZBL": 3.25, "Kr–C": 3.18, "Molière": 3.71}, "formulas'_errors_in_%_of_r²SCAN's_area": {"ZBL": 3.9, "Kr–C": 1.8, "Molière": 18.7}, "nuclear_stopping": {"N on Cs": {"energy_in_the_laboratory_eV": 111, "eV_Å²": {"r²SCAN": 59.6, "ZBL": 61.9}}, "Cs on N": {"energy_in_the_laboratory_eV": 1049, "eV_Å²": {"r²SCAN": 566.0, "ZBL": 588.0}}}}, {"energy_eV": 300, "area_Å²": {"r²SCAN": 1.84, "LDA": 1.82, "PBE0": 1.84, "ωB97M-V": 1.85, "MP2": 1.85, "CCSD(T)": 1.85, "ZBL": 1.8, "Kr–C": 1.78, "Molière": 2.11}, "formulas'_errors_in_%_of_r²SCAN's_area": {"ZBL": -2.2, "Kr–C": -3.6, "Molière": 14.4}, "nuclear_stopping": {"N on Cs": {"energy_in_the_laboratory_eV": 332, "eV_Å²": {"r²SCAN": 105.0, "ZBL": 103.0}}, "Cs on N": {"energy_in_the_laboratory_eV": 3147, "eV_Å²": {"r²SCAN": 1000.0, "ZBL": 978.0}}}}, {"energy_eV": 1000, "area_Å²": {"r²SCAN": 0.875, "LDA": 0.869, "PBE0": 0.874, "ωB97M-V": 0.876, "MP2": 0.877, "CCSD(T)": 0.878, "ZBL": 0.852, "Kr–C": 0.845, "Molière": 0.973}, "formulas'_errors_in_%_of_r²SCAN's_area": {"ZBL": -2.6, "Kr–C": -3.4, "Molière": 11.2}, "nuclear_stopping": {"N on Cs": {"energy_in_the_laboratory_eV": 1105, "eV_Å²": {"r²SCAN": 167.0, "ZBL": 163.0}}, "Cs on N": {"energy_in_the_laboratory_eV": 10489, "eV_Å²": {"r²SCAN": 1580.0, "ZBL": 1540.0}}}}, {"energy_eV": 3000, "area_Å²": {"r²SCAN": 0.391, "LDA": 0.389, "PBE0": 0.391, "ωB97M-V": 0.391, "MP2": 0.391, "CCSD(T)": 0.391, "ZBL": 0.386, "Kr–C": 0.382, "Molière": 0.407}, "formulas'_errors_in_%_of_r²SCAN's_area": {"ZBL": -1.3, "Kr–C": -2.3, "Molière": 4.1}, "nuclear_stopping": {"N on Cs": {"energy_in_the_laboratory_eV": 3316, "eV_Å²": {"r²SCAN": 223.0, "ZBL": 221.0}}, "Cs on N": {"energy_in_the_laboratory_eV": 31466, "eV_Å²": {"r²SCAN": 2120.0, "ZBL": 2090.0}}}}]}, "electronic_states": {"about": "In r²SCAN. The screening is the energy as a share of the bare nuclei's repulsion. The spin is the excess of electrons with one spin over those with the other, or 2S. Where S² is well over S(S + 1), the determinant mixes several spin states, and its spin needn't be the true ground state's. Other methods' spins are given where their lowest configuration's differs. A dipole is positive if the second atom's end is. The next configuration's energy is over the lowest's, and is given only where one that was run lies within 1 eV. It has to differ in its numbers of σ, π, δ or φ electrons, or of doubly filled orbitals.", "values": [{"distance_Å": 0.2, "screening": 0.256, "electrons": "25 σ, 28 π, 9 δ", "spin": 2, "S²": 2.0, "highest_filled_level_eV": -2.34, "dipole_D": 3.29, "starts_tried": 17}, {"distance_Å": 0.25, "screening": 0.198, "electrons": "25 σ, 28 π, 9 δ", "spin": 2, "S²": 2.0, "highest_filled_level_eV": -1.99, "dipole_D": 2.88, "spin_in_other_methods": {"Hartree–Fock": 0}, "starts_tried": 14}, {"distance_Å": 0.3, "screening": 0.156, "electrons": "26 σ, 28 π, 8 δ", "spin": 0, "S²": 0.0, "highest_filled_level_eV": -3.2, "dipole_D": 5.19, "next_configuration_eV": 0.93, "starts_tried": 12}, {"distance_Å": 0.35, "screening": 0.127, "electrons": "26 σ, 28 π, 8 δ", "spin": 0, "S²": 0.0, "highest_filled_level_eV": -3.58, "dipole_D": 4.26, "starts_tried": 7}, {"distance_Å": 0.4, "screening": 0.105, "electrons": "26 σ, 28 π, 8 δ", "spin": 0, "S²": 0.0, "highest_filled_level_eV": -3.74, "dipole_D": 3.73, "starts_tried": 6}, {"distance_Å": 0.45, "screening": 0.0863, "electrons": "26 σ, 28 π, 8 δ", "spin": 0, "S²": 0.0, "highest_filled_level_eV": -3.59, "dipole_D": 3.59, "starts_tried": 8}, {"distance_Å": 0.5, "screening": 0.071, "electrons": "26 σ, 28 π, 8 δ", "spin": 0, "S²": 0.0, "highest_filled_level_eV": -3.41, "dipole_D": 3.16, "starts_tried": 8}, {"distance_Å": 0.6, "screening": 0.0488, "electrons": "26 σ, 28 π, 8 δ", "spin": 0, "S²": 0.56, "highest_filled_level_eV": -3.09, "dipole_D": 0.93, "next_configuration_eV": 0.17, "starts_tried": 12}, {"distance_Å": 0.7, "screening": 0.0348, "electrons": "26 σ, 28 π, 8 δ", "spin": 0, "S²": 0.0, "highest_filled_level_eV": -2.53, "dipole_D": -3.09, "next_configuration_eV": 0.92, "starts_tried": 8}, {"distance_Å": 0.8, "screening": 0.0252, "electrons": "26 σ, 28 π, 8 δ", "spin": 0, "S²": 0.0, "highest_filled_level_eV": -4.05, "dipole_D": -1.59, "starts_tried": 5}, {"distance_Å": 0.9, "screening": 0.018, "electrons": "26 σ, 28 π, 8 δ", "spin": 0, "S²": 0.0, "highest_filled_level_eV": -5.91, "dipole_D": -0.22, "starts_tried": 6}, {"distance_Å": 1.0, "screening": 0.0124, "electrons": "26 σ, 28 π, 8 δ", "spin": 0, "S²": 0.0, "highest_filled_level_eV": -5.66, "dipole_D": 0.99, "starts_tried": 5}, {"distance_Å": 1.1, "screening": 0.00832, "electrons": "26 σ, 28 π, 8 δ", "spin": 0, "S²": 0.0, "highest_filled_level_eV": -5.53, "dipole_D": 2.03, "starts_tried": 5}, {"distance_Å": 1.2, "screening": 0.00542, "electrons": "26 σ, 28 π, 8 δ", "spin": 0, "S²": 0.0, "highest_filled_level_eV": -5.4, "dipole_D": 2.89, "starts_tried": 5}, {"distance_Å": 1.3, "screening": 0.00344, "electrons": "26 σ, 28 π, 8 δ", "spin": 0, "S²": 0.0, "highest_filled_level_eV": -5.24, "dipole_D": 3.56, "starts_tried": 5}, {"distance_Å": 1.4, "screening": 0.00213, "electrons": "26 σ, 28 π, 8 δ", "spin": 0, "S²": 0.0, "highest_filled_level_eV": -5.04, "dipole_D": 4.05, "starts_tried": 7}, {"distance_Å": 1.5, "screening": 0.00127, "electrons": "26 σ, 28 π, 8 δ", "spin": 0, "S²": 0.0, "highest_filled_level_eV": -4.84, "dipole_D": 4.47, "starts_tried": 7}, {"distance_Å": 1.6, "screening": 0.000731, "electrons": "26 σ, 28 π, 8 δ", "spin": 0, "S²": 0.0, "highest_filled_level_eV": -4.63, "dipole_D": 4.85, "starts_tried": 7}, {"distance_Å": 1.8, "screening": 0.000211, "electrons": "26 σ, 28 π, 8 δ", "spin": 0, "S²": 0.0, "highest_filled_level_eV": -4.27, "dipole_D": 5.61, "spin_in_other_methods": {"Hartree–Fock": 2}, "next_configuration_eV": 0.58, "starts_tried": 8}, {"distance_Å": 2.0, "screening": -0.000104, "electrons": "27 σ, 27 π, 8 δ", "spin": 2, "S²": 2.01, "highest_filled_level_eV": -3.7, "dipole_D": 5.05, "next_configuration_eV": 0.51, "starts_tried": 13}, {"distance_Å": 2.2, "screening": -0.000411, "electrons": "27 σ, 27 π, 8 δ", "spin": 2, "S²": 2.01, "highest_filled_level_eV": -3.12, "dipole_D": 6.27, "next_configuration_eV": 0.68, "starts_tried": 13}]}, "convergence_with_the_basis": [{"distance_Å": 0.3, "r²SCAN_eV": {"double_zeta": 2910.5, "triple_zeta": 2891.6, "quadruple_zeta": 2889.3}, "triple_over_quadruple_in_%": 0.1}, {"distance_Å": 0.7, "r²SCAN_eV": {"double_zeta": 282.6, "triple_zeta": 275.6, "quadruple_zeta": 275.1}, "triple_over_quadruple_in_%": 0.2}, {"distance_Å": 1.2, "r²SCAN_eV": {"double_zeta": 25.74, "triple_zeta": 25.03, "quadruple_zeta": 24.93}, "triple_over_quadruple_in_%": 0.4}, {"distance_Å": 1.6, "r²SCAN_eV": {"double_zeta": 2.704, "triple_zeta": 2.532, "quadruple_zeta": 2.491}, "triple_over_quadruple_in_%": 1.7}], "against_VASP": {"about": "How close VASP's PAW files can come. These are other runs than those above: r²SCAN without spin and with Fermi smearing of 0.3 eV, for the pair and its atoms, so that both codes treat spin and occupations alike. The values are free energies. VASP had its PBE-made files, a cubic box of 11 Å and the stated cutoff. Its error is against PySCF with all electrons, and includes those of its frozen cores, its overlapping spheres, its cutoff and its box, and that of PySCF's basis. The box's reached 3.5% in tests with Cs, at 3 eV. VASP's error is given as a percentage only where the all-electron repulsion is over 3 eV. A null is a run that didn't converge or finish, as VASP's may not where its spheres overlap far.", "values": [{"distance_Å": 0.8, "all_electrons_eV": 172.0, "VASP_eV": {"N and Cs_sv at 400 eV": 190.3, "N_h_GW and Cs_sv_GW at 900 eV": 182.8}, "error_in_%": {"N and Cs_sv at 400 eV": 10.7, "N_h_GW and Cs_sv_GW at 900 eV": 6.3}}, {"distance_Å": 0.9, "all_electrons_eV": 108.2, "VASP_eV": {"N and Cs_sv at 400 eV": 122.9, "N_h_GW and Cs_sv_GW at 900 eV": 119.0}, "error_in_%": {"N and Cs_sv at 400 eV": 13.6, "N_h_GW and Cs_sv_GW at 900 eV": 10.0}}, {"distance_Å": 1.0, "all_electrons_eV": 66.11, "VASP_eV": {"N and Cs_sv at 400 eV": 77.38, "N_h_GW and Cs_sv_GW at 900 eV": 75.26}, "error_in_%": {"N and Cs_sv at 400 eV": 17.0, "N_h_GW and Cs_sv_GW at 900 eV": 13.8}}, {"distance_Å": 1.1, "all_electrons_eV": 39.04, "VASP_eV": {"N and Cs_sv at 400 eV": 47.34, "N_h_GW and Cs_sv_GW at 900 eV": 47.07}, "error_in_%": {"N and Cs_sv at 400 eV": 21.3, "N_h_GW and Cs_sv_GW at 900 eV": 20.6}}, {"distance_Å": 1.2, "all_electrons_eV": 22.14, "VASP_eV": {"N and Cs_sv at 400 eV": 27.93, "N_h_GW and Cs_sv_GW at 900 eV": 28.47}, "error_in_%": {"N and Cs_sv at 400 eV": 26.2, "N_h_GW and Cs_sv_GW at 900 eV": 28.6}}, {"distance_Å": 1.3, "all_electrons_eV": 11.79, "VASP_eV": {"N and Cs_sv at 400 eV": 15.65, "N_h_GW and Cs_sv_GW at 900 eV": 15.72}, "error_in_%": {"N and Cs_sv at 400 eV": 32.8, "N_h_GW and Cs_sv_GW at 900 eV": 33.4}}, {"distance_Å": 1.4, "all_electrons_eV": 5.532, "VASP_eV": {"N and Cs_sv at 400 eV": 8.05, "N_h_GW and Cs_sv_GW at 900 eV": 7.395}, "error_in_%": {"N and Cs_sv at 400 eV": 45.5, "N_h_GW and Cs_sv_GW at 900 eV": 33.7}}, {"distance_Å": 1.5, "all_electrons_eV": 1.804, "VASP_eV": {"N and Cs_sv at 400 eV": 3.439, "N_h_GW and Cs_sv_GW at 900 eV": 2.476}}, {"distance_Å": 1.6, "all_electrons_eV": -0.378, "VASP_eV": {"N and Cs_sv at 400 eV": 0.7, "N_h_GW and Cs_sv_GW at 900 eV": -0.17}}, {"distance_Å": 1.8, "all_electrons_eV": -2.316, "VASP_eV": {"N and Cs_sv at 400 eV": -1.799, "N_h_GW and Cs_sv_GW at 900 eV": -2.233}}, {"distance_Å": 2.0, "all_electrons_eV": -2.917, "VASP_eV": {"N and Cs_sv at 400 eV": -2.618, "N_h_GW and Cs_sv_GW at 900 eV": -2.814}}]}, "run_times": ["a free atom's levels in PySCF, in r²SCAN and then Hartree–Fock, to choose its frozen core, 2 runs (1 atoms): 2 to 6 s each on 16 vCPUs (AMD EPYC).", "all-electron runs of a free atom in PySCF: a search of its configurations in r²SCAN, and then LDA, PBE0, ωB97M-V, Hartree–Fock, MP2 and CCSD(T), 2 runs (1 atoms): 9 to 73 s each on 16 vCPUs (AMD EPYC).", "all-electron runs of the pair at each distance in PySCF: a search of its configurations in r²SCAN, and then LDA, PBE0, ωB97M-V, Hartree–Fock, MP2 and CCSD(T) (2 atoms): 2,880 s on 32 vCPUs (Intel Xeon).", "a search of the pair's configurations, in all-electron Hartree–Fock in PySCF (2 atoms): 461 s on 16 vCPUs (AMD EPYC).", "all-electron r²SCAN single points without spin in PySCF, of the pair and its atoms (2 atoms): 48 s on 16 vCPUs (AMD EPYC)."]}